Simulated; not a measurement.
{"formula": "Rb4Sc3NpSe8", "space_group": "R-3m", "property": "a calculation that gave no result", "of": {"calculation": "relaxation and ground state"}, "method": {"name": "r²SCAN+rVV10", "program": "dft"}, "structure": {"left_out_as_possibly_compressed": true, "relaxed_in": null, "starting_structure": "a calculated one from the Alexandria database"}, "notes_on_the_results": {"notes": ["The electrons settled in another state when the bands were calculated."]}, "run_times": {"relaxation_and_ground_state": ["The learned potential PET-OMat, first guess at the structure, which DFT may not use (16 atoms): 13 s on 4 vCPUs (AMD EPYC).", "r²SCAN+rVV10 single point (16 atoms, 25 k-points, spin-polarised): 2.0 min on 4 vCPUs (Intel Xeon).", "r²SCAN+rVV10 single point, 13 runs (spin-polarised): from 21 s (16 atoms, 50 k-points, light settings) to 5.4 min (32 atoms, 256 k-points) on 16 vCPUs, summing to 25 min.", "r²SCAN+rVV10 relaxation, 5 runs (spin-polarised): from 1.7 min (16 atoms, 108 k-points, 2 steps) to 28 min (32 atoms, 256 k-points, 6 steps) on 16 vCPUs (Intel Xeon), summing to 48 min.", "r²SCAN+rVV10 single point with band energies, 4 runs (32 atoms, 25 k-points, bands at 39 k-points, spin-polarised): 3.3 to 4.5 min each on 16 vCPUs (Intel Xeon), summing to 15 min.", "r²SCAN+rVV10 single point with band energies (32 atoms, 25 k-points, bands at 39 k-points, spin-polarised): 5.1 min on 32 vCPUs (Intel Xeon).", "Together these used 26 vCPU-hours."]}}